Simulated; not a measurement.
{"formula": "Li4AgCrCl8", "space_group": "Cmmm", "property": "magnetic ground state among collinear orders", "method": {"name": "r²SCAN+U (U = 1 eV on Cr)", "program": "dft", "known_error": "On oxides and halides with a U in our tests, it told rightly whether a magnet has a net moment or is an antiferromagnet in 158 of 184, missed measured ordered moments by 0.3 μB on average, and gave an order to 10 of 11 that really have none. Its competing phases and elements may have used any of our builds. Put on one zero, their energies agreed within 0.13 meV per atom in nine of ten, but about one magnetic run in fifty ended in another state."}, "notes": ["The moments are spins alone, and a site's is that within a sphere whose radius is about 0.4 of its atom's shortest bond.", "In our tests on five chlorides and bromides, the gap in r²SCAN with a U was up to 1.5 eV too narrow."], "caution": "Some of these results are doubtful; see the notes after them.", "structure": {"cell": {"a": 7.227, "b": 10.198, "c": 7.522}, "sites": [["Li", "8m", 0.25, 0.25, 0.2329], ["Ag", "2a", 0, 0, 0], ["Cr", "2d", 0, 0, 0.5], ["Cl", "4i", 0, 0.2655, 0], ["Cl", "4j", 0, 0.2317, 0.5], ["Cl", "8o", 0.2361, 0, 0.2823]], "relaxed_in": "r²SCAN+U (U = 1 eV on Cr)", "starting_structure": "a calculated one, made by putting other elements into a structure from the Materials Project or the Crystallography Open Database and relaxing it with the learned potential PET-OMat"}, "values": {"magnetic_order": "ferromagnetic", "kind_of_order_is_decided_in_this_method": false, "net_moment_μB_per_formula_unit": 3.0, "magnetisation_T": 0.13, "site_moments_μB": {"Cr": 2.76}, "list_of_orders": [{"order": "parallel spins", "energy_meV_per_magnetic_atom": 0}, {"order": "spins opposed in none of the Cr–Cr pairs at 6.25 Å and all at 7.52 Å", "energy_meV_per_magnetic_atom": 0.1}, {"order": "spins opposed in half of the Cr–Cr pairs at 6.25 Å and none at 7.52 Å", "energy_meV_per_magnetic_atom": 0.1}, {"order": "spins opposed in half of the Cr–Cr pairs at 6.25 Å and all at 7.52 Å", "energy_meV_per_magnetic_atom": 0.2}, {"order": "spins opposed in all of the Cr–Cr pairs at 6.25 Å and all at 7.52 Å", "energy_meV_per_magnetic_atom": 0.4}]}, "ground_state": {"method": "r²SCAN+U", "program": "dft", "energy_above_hull_meV_per_atom": 15}, "notes_on_the_results": {"notes": ["By their coarse meshes of k-points, the list's energies can be several meV off.", "The lowest orders that were compared lie within 1 meV per magnetic atom of each other, so in this method the crystal would order only below about 10 K, if at all, unless other pairs of spins couple more strongly.", "The magnetic order is undecided, since the lowest states are too close to rank with confidence. One of them has opposed spins and no net moment, and the values are for another.", "This is the lowest state found from seven collinear starts. The list's distances and energies, per Cr, are from rougher runs with fewer k-points, on the structure relaxed from parallel spins. With the full k-points, and relaxed only where that promised a gain, the best other state lies 0.1 meV per Cr higher. In the rougher runs, an opposed order at +0.2 meV per Cr has a gap in r²SCAN+U that is 0.11 eV wider than parallel spins'. The list leaves out further states, from +0.5 up."]}}